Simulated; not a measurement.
{"formula": "CaCuSn", "space_group": "Imm2", "property": "vacancy", "of": {"defect": "Sn vacancy", "site": ["Sn", "4d", 0, 0.0998, 0.7064], "ends_as": "Cu on Sn's site beside a vacancy of Cu", "charge": 0}, "method": {"name": "r²SCAN supercell, relaxed in a fixed cell", "program": "dft", "known_error": "In 25 pure metals the vacancy's energy was 0.3 eV from the measured one on average and up to 1.1 eV off; no alloy or metallic compound was checked, and of magnetic compounds only two oxides, whose O vacancies were 0.3 and 0.9 eV too high."}, "notes": ["It is in a supercell of 72 atoms that repeats every 12.0 Å.", "In the compound the chemical potential of Sn is at most its element's, and wherever it is lower, the vacancy costs less by as much.", "An element's sites are numbered in the order in which the structure lists them.", "The values leave out spin–orbit coupling."], "structure": {"cell": {"a": 4.574, "b": 22.106, "c": 7.88}, "sites": [["Ca", "2a", 0, 0, 0], ["Ca", "2b", 0, 0.5, 0.0847], ["Ca", "4d", 0, 0.165, 0.083], ["Ca", "4d", 0, 0.3306, 0.0032], ["Cu", "4d", 0, 0.0725, 0.3789], ["Cu", "4d", 0, 0.2301, 0.71], ["Cu", "4d", 0, 0.3958, 0.3775], ["Sn", "4d", 0, 0.0998, 0.7064], ["Sn", "4d", 0, 0.2667, 0.381], ["Sn", "4d", 0, 0.4323, 0.7079]], "relaxed_in": "r²SCAN", "starting_structure": "a calculated one from the Materials Project"}, "values": {"formation_energy_with_its_atom_put_in_its_element_eV": 1.97, "the_same_with_no_atom_moved_eV": 2.52, "element_as": "grey Sn (space group Fd-3m)", "change_of_net_moment_muB": 0.0}, "ground_state": {"method": "r²SCAN", "program": "dft", "energy_above_hull_meV_per_atom": 4, "magnetic_order": "none"}, "notes_on_the_results": {"notes": ["Of the sites that DFT relaxed, the cheapest is Sn1.", "Relaxing moves the nearest atoms: 4 Cu by between 2.14 Å inwards and 0.08 Å outwards. That counts only the distance from the site, and the whole move is up to 3.09 Å. One Cu atom moves into the empty site and leaves its own, so the defect is an antisite beside a vacancy of Cu. The distances that shorten by 0.4 Å or more, to under 3.6 Å, are 1 Ca–Cu from 5.91 to 2.90 Å, 2 Cu–Cu from 4.60 to 2.48 Å, 1 Cu–Cu from 4.35 to 2.61 Å, 1 Ca–Cu from 5.15 to 3.12 Å and 2 Cu–Sn from 5.79 to 3.56 Å.", "A learned potential (PET-OMat) gave DFT its first guesses, and found no other low minimum by pushing the atoms around this vacancy. The potential also relaxed nearby atoms of other elements into the empty site. Only its lowest result was a further starting structure for DFT, with one Cu moved in from 2.7 Å away. That led to the lowest form, in which that Cu ends 0.5 Å from the site. A form with the site still empty could persist behind a barrier, which wasn't calculated. Such a starting structure might lower another site too. Such a search can miss a still lower form. Also relaxed: Sn1 from its first guess, 0.25 eV higher (its largest move is Cu's 0.30 Å); Sn2, 0.27 eV higher (its largest move is Cu's 0.28 Å); Sn3, 0.52 eV higher (its largest move is Cu's 0.33 Å and its shortest new contact is Cu–Cu at 2.74 Å). Part of that comparison is only on the relaxation's coarser k-points."]}, "run_times": {"this_property": ["The learned potential PET-OMat, relaxations of a supercell with a vacancy (71 atoms, 3 defect positions): 62 s on 16 vCPUs (AMD EPYC).", "r²SCAN relaxation in a fixed cell, 4 runs (71 atoms, 18 k-points): from 3.8 min (4 steps) to 6.1 min (6 steps) on 16 vCPUs (Intel Xeon), summing to 19 min.", "r²SCAN single point, 13 runs: from 1.9 min (71 atoms, 18 k-points) to 13 min (71 atoms, 100 k-points) on 16 vCPUs (Intel Xeon), summing to 84 min.", "r²SCAN single point (18 atoms, 72 k-points): 93 s on 4 vCPUs (Intel Xeon).", "r²SCAN relaxation in a fixed cell, 2 runs (18 k-points, 4 steps): 2.2 min (72 atoms) and 5.4 min (71 atoms) on 16 vCPUs (Intel Xeon).", "r²SCAN single point, 3 runs (71 atoms): from 7.7 min (100 k-points) to 17 min (18 k-points, spin-polarised) on 16 vCPUs (Intel Xeon), summing to 37 min.", "Together these used 40 vCPU-hours.", "Its runs, timed or not, include those on the perfect crystal, but not any shared ones behind its element's energy.", "Besides those, the learned potential PET-OMat, relaxations with an atom of another element moved into the empty site: 19 min on 16 vCPUs (AMD EPYC), for 64 vacancies at once."]}}